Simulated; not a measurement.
{"material": "amorphous Hf₀.₉Nd₀.₁O₁.₉₅ on 4H-SiC", "family": "amorphous insulators on GaN and silicon carbide", "design": {"channel": "4H-SiC", "host": "Hf", "guest": "Nd", "share": 0.1, "nitrogen": 0}, "what": "one cell of amorphous Hf₀.₉Nd₀.₁O₁.₉₅", "formula": "Hf32Nd4O70", "method": "Quenched from the melt with the learned potential PET-MAD, which also gave the vibrations, and relaxed with its cell in r²SCAN (our DFT code). The gap with vibrations is from one snapshot, so its difference from the gap at rest is noisy. A gap is at Γ. It passes over one filled level for every 20 anions, and up to as many empty ones that are spread over fewer than ten atoms. The optical permittivity is from r²SCAN in VASP.", "check_against_measurements": {"summary": "Barriers for holes were compared with 18 photoemission values from three groups, mostly of simple oxides on GaN. A change of insulator within one group's values was 0.63 eV off, against 1.03 eV for predicting no change, but among the metal oxides alone it was hardly better than predicting no change. Barriers for electrons failed the same check (1.6 eV off, no better than no change), and oxynitrides, the interface's own dipole and the other properties are unchecked.", "properties": {"barrier for holes": {"bar": "missed, with an error in a change of 0.63 eV, where 0.5 was allowed and predicting no change gives 1.03", "least_change_taken_as_resolved": "0.65 eV"}}, "failed": {"barrier for electrons": "an error in a change of 1.63 eV, against a bar of 0.50 and 1.60 for predicting no change"}}, "known_limit": "Against 12 measured cases on GaN and SiC, ten of this method's conduction edges were within about 0.8 eV, as often high as low. MgO's was about 3 eV too low, and that of an oxide of Al and Ti 1.5 eV too high. So a change in the barrier for electrons between insulators was no better than predicting none. Where our DFT code holds a lanthanide's 4f shell in the core, it uses pslibrary's PAW files with an added f projector. That projector was set by agreement with VASP, so a repeat in VASP isn't wholly independent.", "caveats": ["The learned potential treated Nd as La. DFT has Nd with its 4f shell in the core, so the edges leave out any 4f levels.", "By our own rule, a cell is partly crystallised if its cations' strongest Bragg peak is over half a perfect crystal's. Glassy ones have 0.15 to 0.4 of it, and some lie between.", "The hybrid's gaps of these glasses can miss those of real films by about 2 eV either way. Silica's is 9.9 eV against a measured 8.9 (Afanas'ev and Stesmans, 2000), and MgO's barriers on GaN are 2.3 eV for holes and 0.1 for electrons, against a measured 1.2 and 2.8 (Supardan and colleagues, 2019)."], "quench_ps": 13.8, "partly_crystallised": false, "density_g_cm3": 8.717, "optical_permittivity_zz": 4.122, "gap_ev": {"r2scan": 4.575, "hse06": 5.652, "dielectric_dependent_pbe0": 6.335, "dielectric_dependent_pbe0_with_vibrations": 6.055}, "cations": {"Hf": {"anions_around": 6.406, "median_bond_angstrom": 2.105}, "Nd": {"anions_around": 7.25, "median_bond_angstrom": 2.412}}, "largest_force_left_ev_angstrom": 0.028, "structure_from_learned_potential": {"lattice_angstrom": [[11.253, 0.0, 0.0], [0.0, 11.253, 0.0], [0.0, 0.0, 11.253]], "sites_fractional": [["Hf", 0.6641, 0.41, 0.5688], ["O", 0.5253, 0.9132, 0.1624], ["O", 0.3507, 0.621, 0.1995], ["Hf", 0.6646, 0.268, 0.9833], ["O", 0.0149, 0.9518, 0.4874], ["O", 0.2527, 0.3219, 0.0815], ["O", 0.0129, 0.5285, 0.6838], ["Nd", 0.8609, 0.8327, 0.9371], ["O", 0.1963, 0.8557, 0.5833], ["O", 0.9151, 0.501, 0.2242], ["O", 0.6642, 0.2358, 0.6554], ["O", 0.9019, 0.2518, 0.3214], ["O", 0.8949, 0.9986, 0.7656], ["O", 0.6497, 0.8135, 0.4888], ["Hf", 0.0751, 0.3604, 0.6151], ["Hf", 0.2607, 0.9456, 0.8896], ["Nd", 0.2203, 0.2327, 0.362], ["O", 0.3853, 0.4916, 0.7783], ["Hf", 0.6994, 0.8907, 0.2596], ["Hf", 0.334, 0.4667, 0.5802], ["O", 0.6663, 0.2898, 0.4212], ["Hf", 0.393, 0.6696, 0.775], ["Hf", 0.8937, 0.1535, 0.1665], ["O", 0.1506, 0.8336, 0.022], ["O", 0.9574, 0.0197, 0.0505], ["O", 0.3935, 0.8573, 0.4181], ["O", 0.2577, 0.0338, 0.4465], ["Hf", 0.9776, 0.6838, 0.277], ["O", 0.1491, 0.4918, 0.5084], ["O", 0.6865, 0.4969, 0.2017], ["O", 0.8208, 0.6303, 0.8815], ["O", 0.6532, 0.6306, 0.0245], ["Hf", 0.4208, 0.9809, 0.2865], ["Hf", 0.1014, 0.6596, 0.5859], ["O", 0.575, 0.6793, 0.7801], ["Nd", 0.4514, 0.2191, 0.7252], ["O", 0.4039, 0.9967, 0.9821], ["O", 0.4781, 0.4178, 0.0994], ["O", 0.7661, 0.4223, 0.9541], ["Hf", 0.5044, 0.7131, 0.4418], ["Hf", 0.0311, 0.9259, 0.6678], ["O", 0.0455, 0.2208, 0.5119], ["Hf", 0.2441, 0.5446, 0.3324], ["Hf", 0.253, 0.6774, 0.0529], ["Hf", 0.7384, 0.0929, 0.7513], ["Nd", 0.02, 0.1616, 0.8957], ["O", 0.0257, 0.765, 0.7178], ["Hf", 0.6332, 0.1222, 0.4923], ["O", 0.1263, 0.0105, 0.79], ["O", 0.2976, 0.7719, 0.879], ["Hf", 0.9074, 0.4811, 0.8187], ["Hf", 0.5825, 0.9919, 0.9986], ["Hf", 0.6461, 0.5395, 0.8636], ["O", 0.492, 0.3866, 0.5953], ["Hf", 0.8212, 0.5561, 0.0753], ["O", 0.7972, 0.4813, 0.4569], ["O", 0.0589, 0.0908, 0.2684], ["O", 0.7916, 0.7482, 0.65], ["O", 0.594, 0.0116, 0.3553], ["O", 0.0058, 0.2668, 0.081], ["O", 0.3543, 0.0099, 0.7461], ["O", 0.6762, 0.9105, 0.8497], ["O", 0.3731, 0.5989, 0.4559], ["O", 0.5961, 0.1284, 0.8624], ["O", 0.5451, 0.1557, 0.0724], ["O", 0.3608, 0.1392, 0.2357], ["O", 0.038, 0.8503, 0.2654], ["O", 0.1394, 0.4082, 0.2766], ["O", 0.3574, 0.2535, 0.8995], ["Hf", 0.0988, 0.4231, 0.1049], ["O", 0.8963, 0.714, 0.1081], ["O", 0.4247, 0.6146, 0.9782], ["O", 0.7528, 0.2627, 0.147], ["O", 0.9584, 0.6649, 0.4648], ["O", 0.7315, 0.9262, 0.086], ["O", 0.3283, 0.394, 0.4078], ["O", 0.1628, 0.6994, 0.3988], ["O", 0.2405, 0.3233, 0.6509], ["O", 0.4568, 0.1092, 0.5345], ["O", 0.2121, 0.522, 0.982], ["O", 0.8233, 0.0256, 0.2919], ["O", 0.8046, 0.1795, 0.9076], ["O", 0.5568, 0.3818, 0.883], ["O", 0.614, 0.5876, 0.5264], ["Hf", 0.5301, 0.5822, 0.1458], ["Hf", 0.7786, 0.6743, 0.4899], ["O", 0.2579, 0.9132, 0.2349], ["O", 0.6245, 0.0004, 0.6428], ["O", 0.1251, 0.6143, 0.1762], ["O", 0.8063, 0.7542, 0.3229], ["Hf", 0.1063, 0.9633, 0.1401], ["O", 0.1987, 0.0741, 0.0183], ["Hf", 0.6375, 0.8248, 0.6806], ["Hf", 0.3544, 0.1695, 0.058], ["Hf", 0.7815, 0.3842, 0.3043], ["Hf", 0.1669, 0.8832, 0.3979], ["O", 0.2643, 0.6277, 0.6564], ["O", 0.5688, 0.7087, 0.2787], ["O", 0.4535, 0.7968, 0.6363], ["O", 0.9783, 0.493, 0.9835], ["Hf", 0.9351, 0.102, 0.4257], ["O", 0.9794, 0.3171, 0.7633], ["O", 0.7454, 0.4709, 0.7216], ["Hf", 0.3618, 0.9551, 0.5792], ["Hf", 0.3716, 0.4273, 0.957], ["O", 0.8078, 0.0962, 0.5457]]}, "structure_after_r2scan": {"lattice_angstrom": [[11.486, -0.132, 0.09], [-0.132, 10.99, -0.016], [0.09, -0.016, 11.184]], "sites_fractional": [["Hf", 0.6631, 0.4115, 0.569], ["O", 0.516, 0.9061, 0.16], ["O", 0.3522, 0.6184, 0.2005], ["Hf", 0.6607, 0.2693, 0.9841], ["O", 0.0159, 0.9531, 0.4906], ["O", 0.2479, 0.3233, 0.0742], ["O", 0.0186, 0.5236, 0.6845], ["Nd", 0.8498, 0.8407, 0.9425], ["O", 0.194, 0.8561, 0.5847], ["O", 0.9109, 0.4991, 0.2219], ["O", 0.6662, 0.24, 0.6575], ["O", 0.8945, 0.2486, 0.3188], ["O", 0.897, 0.001, 0.7731], ["O", 0.655, 0.8227, 0.4822], ["Hf", 0.0808, 0.3541, 0.6196], ["Hf", 0.2579, 0.9489, 0.8887], ["Nd", 0.2128, 0.2279, 0.3586], ["O", 0.385, 0.4897, 0.7773], ["Hf", 0.6914, 0.8831, 0.2634], ["Hf", 0.3353, 0.4608, 0.5793], ["O", 0.6643, 0.2884, 0.4223], ["Hf", 0.3943, 0.671, 0.7735], ["Hf", 0.8839, 0.1488, 0.1634], ["O", 0.1549, 0.8347, 0.0216], ["O", 0.9565, 0.0094, 0.0507], ["O", 0.3995, 0.8588, 0.4169], ["O", 0.2618, 0.0361, 0.4467], ["Hf", 0.9752, 0.6802, 0.2745], ["O", 0.1528, 0.4879, 0.5095], ["O", 0.6831, 0.4938, 0.1987], ["O", 0.8251, 0.6335, 0.8821], ["O", 0.6548, 0.6318, 0.0229], ["Hf", 0.4189, 0.9841, 0.2847], ["Hf", 0.1076, 0.659, 0.5867], ["O", 0.5731, 0.6824, 0.7833], ["Nd", 0.4619, 0.2179, 0.726], ["O", 0.3996, 0.9975, 0.9827], ["O", 0.4752, 0.4115, 0.0969], ["O", 0.7679, 0.421, 0.9508], ["Hf", 0.5074, 0.7145, 0.4452], ["Hf", 0.0277, 0.9245, 0.6709], ["O", 0.0464, 0.2215, 0.5058], ["Hf", 0.2453, 0.5419, 0.3334], ["Hf", 0.2563, 0.6813, 0.0552], ["Hf", 0.7411, 0.0948, 0.7536], ["Nd", 0.0141, 0.1533, 0.8977], ["O", 0.0276, 0.7612, 0.7212], ["Hf", 0.6354, 0.1168, 0.4926], ["O", 0.1251, 0.0118, 0.79], ["O", 0.3017, 0.7738, 0.878], ["Hf", 0.9104, 0.4796, 0.8186], ["Hf", 0.5756, 0.9897, 0.0003], ["Hf", 0.6549, 0.5443, 0.8578], ["O", 0.4929, 0.3872, 0.5947], ["Hf", 0.8203, 0.5566, 0.0733], ["O", 0.7904, 0.4869, 0.4528], ["O", 0.0581, 0.0917, 0.2699], ["O", 0.7946, 0.7631, 0.649], ["O", 0.5919, 0.0157, 0.3475], ["O", 0.0017, 0.2625, 0.0796], ["O", 0.3536, 0.015, 0.7452], ["O", 0.6765, 0.9126, 0.8497], ["O", 0.3787, 0.596, 0.4541], ["O", 0.596, 0.1315, 0.8627], ["O", 0.5431, 0.1536, 0.0763], ["O", 0.3563, 0.1444, 0.2358], ["O", 0.0402, 0.8485, 0.2677], ["O", 0.1372, 0.4052, 0.2742], ["O", 0.3656, 0.2534, 0.8983], ["Hf", 0.098, 0.4231, 0.102], ["O", 0.8965, 0.7177, 0.1077], ["O", 0.4256, 0.6187, 0.9818], ["O", 0.7489, 0.2595, 0.1471], ["O", 0.9613, 0.6675, 0.4654], ["O", 0.7238, 0.9302, 0.0893], ["O", 0.3255, 0.3881, 0.4067], ["O", 0.17, 0.6988, 0.4027], ["O", 0.2414, 0.3156, 0.6535], ["O", 0.4633, 0.107, 0.5364], ["O", 0.213, 0.526, 0.9787], ["O", 0.8225, 0.0185, 0.2955], ["O", 0.8013, 0.1732, 0.9162], ["O", 0.5616, 0.3874, 0.8799], ["O", 0.6172, 0.5977, 0.5364], ["Hf", 0.5295, 0.5799, 0.1432], ["Hf", 0.7839, 0.6795, 0.4895], ["O", 0.2557, 0.9149, 0.2357], ["O", 0.6245, 0.0032, 0.6476], ["O", 0.126, 0.6156, 0.1767], ["O", 0.8072, 0.7501, 0.3213], ["Hf", 0.1057, 0.9647, 0.14], ["O", 0.1964, 0.0787, 0.0167], ["Hf", 0.6387, 0.8252, 0.679], ["Hf", 0.3542, 0.1725, 0.0579], ["Hf", 0.7768, 0.3824, 0.3018], ["Hf", 0.1643, 0.8842, 0.3983], ["O", 0.2669, 0.6266, 0.6558], ["O", 0.5737, 0.7096, 0.2791], ["O", 0.4561, 0.7968, 0.6324], ["O", 0.9781, 0.494, 0.9829], ["Hf", 0.9322, 0.0993, 0.4249], ["O", 0.9791, 0.3098, 0.7669], ["O", 0.7535, 0.4756, 0.7164], ["Hf", 0.3596, 0.955, 0.5785], ["Hf", 0.3693, 0.4303, 0.9549], ["O", 0.8079, 0.0963, 0.5499]]}, "run_times": ["r²SCAN and HSE06 on the channel's crystal in our DFT code (8 atoms): 8 s on 16 vCPUs (Intel Xeon).", "melt, quench and vibrations of the glass with PET-MAD, 6 runs (106 atoms): 1,720 to 1,969 s each on 4 vCPUs (AMD EPYC).", "r²SCAN relaxation of the glass in our DFT code, 6 runs (106 atoms): 198 to 349 s each on 16 vCPUs (AMD EPYC, Intel Xeon).", "levels of the glass in our DFT code, once with HSE06 and twice with dielectric-dependent PBE0, 6 runs (106 atoms): 651 to 879 s each on 16 vCPUs (AMD EPYC, Intel Xeon).", "melt and quench of the insulator on the channel with PET-MAD, 10 runs (286 atoms): 740 to 1,681 s each on 16 vCPUs (AMD EPYC, Intel Xeon).", "r²SCAN relaxation of the stack in our DFT code, 10 runs (382 atoms): 349 to 724 s each on 16 vCPUs (AMD EPYC, Intel Xeon)."]}